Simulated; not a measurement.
{"formula": "La3YbCu2O8", "space_group": "P4mm", "property": "effective masses", "method": {"name": "r²SCAN without spin–orbit coupling or phonons, as the bare bands' conductivity masses, averaged over each edge's carriers at 300 K", "program": "The DFT code and BoltzTraP2 26.3.1", "known_error": "We have no test on magnets or on f bands, whose masses depend strongly on the functional."}, "notes": ["A carrier's mass is the harmonic mean over directions.", "The distance to the next band is the least at one k-point, among the states within 0.1 eV of the edge.", "The masses are averaged over magnetic domains.", "Spin–orbit coupling on its heavy atoms can change the masses markedly.", "The moments are held in their order, which a real crystal may have lost at 300 K. Another order, even of nearly the same energy, can halve or double a heavy mass.", "Values are capped at 50 mₑ. A heavier mass is only rough, and the interpolation's noise can make it far too light.", "The remaining notes are on the crystal's structure and ground state.", "r²SCAN binds trivalent Yb too weakly, by about 0.6 eV for each Yb atom beyond its usual error, and divalent YbCl₂ by 0.4, in our tests against measurement. It also puts Yb's filled 4f levels too high, which narrows the gap of a compound of divalent Yb or closes it. r²SCAN binds monovalent Cu in oxides too weakly against divalent Cu and the metal, by about 0.1 eV for each Cu atom in our test against measurement. So it makes Cu₂O unstable against CuO and Cu, though the real one is stable.", "The ground state's band edges weren't searched for again with spin–orbit coupling, so its gap with that may be too wide. The ground state's two gaps alone don't show whether spin–orbit coupling has inverted the bands.", "Beside the open 4f shell of trivalent Ce, Eu or Yb, the gap in r²SCAN usually opens at the 4f levels, and was 4 to 8 times too narrow in our tests on five oxides.", "r²SCAN can choose the wrong magnetic order, or give one to a crystal that really has none."], "caution": "Some of these results are doubtful; see the notes after them.", "values": {"electron_mass_mₑ": 0.78, "electron_masses_by_direction_mₑ": {"in the ab plane": 0.52, "along c": "over 50"}, "electron_density_of_states_mass_mₑ": 1.5, "effective_density_of_conduction_states_at_300_K_per_cm3": 4.5e+19, "distance_to_the_next_conduction_band_of_its_spin_eV": 0.18, "hole_mass_mₑ": 0.56, "hole_masses_by_direction_mₑ": {"in the ab plane": 0.37, "along c": "over 50"}, "hole_density_of_states_mass_mₑ": 1.5, "effective_density_of_valence_states_at_300_K_per_cm3": 4.8e+19, "distance_to_the_next_valence_band_of_its_spin_eV": 0.06}, "structure": {"cell": {"a": 3.94, "c": 12.349}, "sites": [["La", "1a", 0, 0, 0], ["La", "1a", 0, 0, 0.3049], ["La", "1b", 0.5, 0.5, 0.5154], ["Yb", "1b", 0.5, 0.5, 0.8055], ["Cu", "1a", 0, 0, 0.6724], ["Cu", "1b", 0.5, 0.5, 0.1528], ["O", "2c", 0.5, 0, 0.1528], ["O", "2c", 0.5, 0, 0.4103], ["O", "2c", 0.5, 0, 0.6692], ["O", "2c", 0.5, 0, 0.8949]], "relaxed_in": "r²SCAN", "starting_structure": "a guess, made by putting other elements into another crystal's structure, and relaxing or resizing it with learned potentials"}, "ground_state": {"method": "r²SCAN", "program": "dft", "energy_above_hull_meV_per_atom": 27, "magnetic_order": "antiferromagnetic"}, "notes_on_the_results": {"notes": ["Electrons: 0.52 mₑ in the ab plane and 50000 along c, with a harmonic mean of 0.78. Their density-of-states mass, with all bands and valleys, is 1.47 mₑ. At the edge's own wavevector, the next band of its spin lies 0.20 eV higher. Among the states within 0.1 eV of the edge, that vertical distance falls to about 0.18 eV.", "Holes: 0.37 mₑ in the ab plane and 7900 along c, with a harmonic mean of 0.56. Their density-of-states mass, with all bands and valleys, is 1.54 mₑ. At the edge's own wavevector, the next band of its spin lies 0.09 eV lower. Among the states within 0.1 eV of the edge, that vertical distance falls to about 0.06 eV.", "The gap of these bands, 0.12 eV, is well under HSE06's, 2.20, but HSE06 can overstate the gaps of such compounds, so either may be the nearer.", "The real crystal may be a metal, without these band edges.", "The magnetic cell is twice as large as the crystal's primitive cell. That folds the bands, so the next band can be the same one, brought from another wavevector."]}, "run_times": {"this_property": ["r²SCAN single point with band energies, 9 runs (28 atoms, 100 k-points, spin-polarised): from 34 s (bands at 1 k-point) to 5.0 min (bands at 248 k-points) on 16 vCPUs (Intel Xeon), summing to 30 min.", "BoltzTraP2, band interpolation and Boltzmann transport (28 atoms, 12 bands, 648 irreducible k-points): 16 s on 4 vCPUs (AMD EPYC).", "Together these used 8.0 vCPU-hours."]}}